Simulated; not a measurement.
{"formula": "Ag5CrCl8", "space_group": "Cmmm", "property": "refractive index and optical absorption", "method": {"name": "r²SCAN+U by independent particles, moved to HSE06's gap, without excitons, local fields, phonons or spin–orbit coupling", "program": "dft", "known_error": "We have no test on magnets, and in our tests on 54 other crystals with direct gaps over 1.2 eV, it missed the refractive index measured below the gap by 3% on average."}, "notes": ["In a magnet one shift for all transitions is crude, and those within an ion's own shell, which colour many such crystals, are missing.", "The onsets share the error of HSE06's gap. In our tests on 44 magnetic insulators of 3d metals, HSE06 missed the measured gap, mostly an edge of absorption, by 0.7 eV on average, and was usually too wide.", "The remaining notes are on the crystal's structure and ground state.", "In our tests on five chlorides and bromides, the gap in r²SCAN with a U was up to 1.5 eV too narrow.", "r²SCAN+U can choose the wrong magnetic order, or give one to a crystal that really has none."], "caution": "The crystal's structure or ground state is in some doubt; see the notes after the results.", "structure": {"cell": {"a": 7.765, "b": 10.767, "c": 7.906}, "sites": [["Ag", "2a", 0, 0, 0], ["Ag", "8m", 0.25, 0.25, 0.2392], ["Cr", "2d", 0, 0, 0.5], ["Cl", "4i", 0, 0.2501, 0], ["Cl", "4j", 0, 0.2212, 0.5], ["Cl", "8o", 0.2177, 0, 0.2892]], "relaxed_in": "r²SCAN+U (U = 1 eV on Cr)", "starting_structure": "a calculated one, made by putting other elements into a structure from the Materials Project or the Crystallography Open Database and relaxing it with the learned potential PET-OMat"}, "values": {"refractive_index_at_long_wavelengths": 1.95, "electronic_permittivity": 3.79, "refractive_index_at_589_nm": 2.0, "refractive_index_at_589_nm_by_polarisation": {"along a": 1.99, "along b": 2.0, "along c": 2.02}, "birefringence_at_long_wavelengths": 0.031, "birefringence_at_589_nm": 0.035, "abbe_number": null, "onset_of_direct_absorption_at_1_per_μm_eV": 3.04, "onset_above_band_gap_eV": 0.47, "onset_of_direct_absorption_at_10_per_μm_eV": 4.48, "direct_absorption_at_589_nm_per_μm": 0, "efficiency_of_an_ideal_solar_cell_0.5_μm_thick_by_direct_absorption_percent": 5.6}, "ground_state": {"method": "r²SCAN+U", "program": "dft", "energy_above_hull_meV_per_atom": 14, "magnetic_order": "antiferromagnetic", "kind_of_order_is_decided_in_this_method": false}, "notes_on_the_results": {"notes": ["Every transition is moved up by 1.21 eV, which makes the least direct gap 2.58 eV, as in HSE06. That is also its band gap, to within 0.02 eV.", "The transition across r²SCAN+U's least direct gap is forbidden or nearly so: its Kane energy 2|p|²/m is under 0.01 eV. The first transition at that point whose mean Kane energy is 1 eV or more lies 2.70 eV higher.", "Direct absorption that is under 1 per μm, but can still matter in a thick piece, begins at the least direct gap of 2.58 eV.", "Some polarisation reaches 1 per μm at 2.87 eV, and at 3.08 eV all of them do, a spread of 0.21 eV. By axis, it is first reached at 2.93 eV along a, 2.87 eV along b and 3.08 eV along c.", "Up to 10 eV, the mean ε₂, smoothed by 0.1 eV, has 5 peaks, of which the lowest in energy and the most prominent are 0.36 at 3.2 eV, 3.0 at 5.8 eV, 4.5 at 7.2 eV and 3.3 at 8.7 eV.", "The mean index rises by 0.0541 from 656 to 486 nm, for an Abbe number of 18.6, which doesn't count, since the crystal absorbs at or near those wavelengths.", "Sunlight (AM1.5G) offers 5.4 mA/cm² above the band gap of 2.57 eV, of which a film 500 nm thick on a mirror, with no reflection at its front, absorbs 2.7. With only the radiative loss of a perfect absorber with that gap, a film's efficiency would be 5.6%.", "The remaining notes are on the crystal's structure and ground state.", "The magnetic order is undecided, since the lowest states are too close to rank with confidence.", "The gap depends on the order: in r²SCAN+U and on the same k-points, another state, with a net moment of 3.0 μB per formula unit, has a gap that is 0.06 eV narrower."]}, "run_times": {"this_property": ["HSE06 single point with band energies (28 atoms, 16 k-points, bands at 5 k-points, spin-polarised): 1.7 min on 32 vCPUs (Intel Xeon).", "r²SCAN+U single point with independent-particle optics (28 atoms, 72 k-points, 36-point k-mesh for the optics, 297 bands, k·p interpolation between the k-points, spin-polarised): 2.8 min on 16 vCPUs (Intel Xeon).", "r²SCAN+U single point with independent-particle optics (28 atoms, 72 k-points, 1 k-point for the optics, 51 empty bands, spin-polarised): 53 s on 16 vCPUs (Intel Xeon).", "Together these used 1.9 vCPU-hours."]}}